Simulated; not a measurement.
{"step": "SiH3CH3* → CH3* + SiH3*", "covered_by": "tmm*, 2 in the cell, or 2.1 a nm²", "abbreviations": {"tmm": "trimethylenemethane, C4H6"}, "face": "CsCl-type RuSi(110)", "about": "Part of a network of reactions for the thermal atomic layer deposition of RuSi on itself. The slab was cut from the crystal at rev-vdW-DF2's lattice (a = 2.931 Å), and is 6.3 Å thick, with its lowest 50% of atoms held and Ru and Si outermost. In rev-vdW-DF2 it had the lowest surface energy of 8 endings of 5 low-index faces that aren't polar, each in its smallest cell, at chemical potentials midway between those of the film's equilibria with its two neighbouring solids. In rev-vdW-DF2's tests of this slab with Cl, CO and an adatom, a finer k-mesh than the energies' moved an energy of adsorption by up to 0.03 eV (1.5%), a wider cell (where the site was the same) by 0.02 eV (1.1%), and more held layers by 0.04 eV (2.2%), where the percentages are of those energies' mean size. The film is taken to be this form of the crystal, though it may grow in another, or be amorphous.", "method": "Plane-wave PAW DFT in our DFT code. rev-vdW-DF2 made the structures and vibrations, from starts that learned potentials proposed, and r²SCAN+rVV10, optB88-vdW and RPBE are single points on those structures. optB88-vdW is close kin to rev-vdW-DF2, so their agreement shows little. RPBE has no dispersion, so it binds large fragments too weakly, to the slab and to each other. A star marks what is adsorbed. Energies are electronic, with no zero-point energy unless they say so. PET-MAD ran with D3 dispersion. The slab is Ru32Si32, with its lowest 32 atoms held, in a cell of 0.97 nm² by 22.5 Å, with a dipole correction. Its k-mesh is 2×2 shifted for structures and 3×3 for energies, which are extrapolated from a Gaussian smearing of 0.2 eV. Each energy had a search for lower electronic states. rev-vdW-DF2's also tested for a magnet, and the other methods have spin only where it found one. In a bond or a structure the slab's atoms are marked (s) and the layer's (l), and z is from the slab's highest atom under the layer alone. Atoms count as bonded within 1.22 times the sum of their covalent radii plus 0.1 Å, and hollows of different stacking aren't told apart. Wavenumbers are with the slab held still, so by the reduced mass the stretch of a bond to one of its atoms is too low, by up to about half where that atom is much the lighter. The layer is held still too, so the stretch of a heavy atom's bond to one of its light atoms can be several times too low. The layer's copies are spectators, and whatever the equation names is added to them. Every structure has that same count, which stay whole on the slab but are arranged anew, and its energy is taken against the layer alone, as its own search arranged it, which needn't be the lowest way. What is added can squeeze the spectators into the rest of a small cell, which can cost more than on a wide face at this coverage. Only a metal atom that is added, bare or in a complex, may bond to spectators, and not if one of its ligands is their like. Any other bond to one counts as another species, and so as another step. Whether such a layer would form, or last at a process's temperature, isn't tested here. Each reactant and product is at its lowest found, in a cell of its own with the whole layer. But SiH3CH3* was sought by landing the free molecule, so a lower form may lie behind a barrier. A path may pass through such a form, and the values still count from the given one.", "the_layer_alone_in_rev-vdW-DF2": {"copies_by_their_bonds": {"C to 1 Ru (×2); C to 1 Si": 2}}, "search": "The learned potential PET-MAD began 18 scans and 40 guesses with the bonds half made, tried tops in 112 further arrangements of the spectators, and refined the lowest. DFT tried 2 of its lowest paths, and a lower one may exist. Moves between sites, of the spectators too, are taken to be faster than the step.", "known_errors": ["Against 15 barriers of small molecules on Ru, Rh, Ir and NiAl, derived from measurements (three are those of functionals that match molecular beams, one of them RPBE), the mean absolute error was 0.41 eV (46% of the mean size) in rev-vdW-DF2, 0.50 (55%) in r²SCAN+rVV10, 0.35 (39%) in optB88-vdW and 0.16 (18%) in RPBE. On average rev-vdW-DF2 put the 7 from the gas 0.56 eV (77%) too low, the 5 splittings on the surface 0.29 eV (31%) too low and the 3 recombinations 0.28 eV (22%) too high. In rev-vdW-DF2, 29 differences between them of over 0.2 eV (0.87 on average) were 58% off, and 86% had the right sign. So rev-vdW-DF2 missed our pass mark (0.2 eV and 25%, with differences under 50% off and 85% right in sign). RPBE met it. Trends between faces are barely tested. No measured case had a halogen, a precursor or a large ligand, or was on Mo or a silicide.", "That check is of clean faces. Among spectators only two values were checked, water's binding among O on Ru and CO's barrier to burning among O on Rh (with 0.44 of a layer, against the measured 0.5), and the mean absolute error was 0.18 eV (20% of the mean size) in rev-vdW-DF2, 0.33 (37%) in r²SCAN+rVV10, 0.18 (21%) in optB88-vdW and 0.27 (30%) in RPBE. These are too few for a pass.", "A lower arrangement may exist. A fragment that is no step's reactant has seldom had such a start.", "Of 161 random states and tops on covered faces, a search twice as long from another seed found one lower by over 0.1 eV for 29 (18%), by 1.12 eV at most, and only a higher one for 25. It found one for 1 of the 2 that had none.", "In 14 random cases with no spin in the narrower cells, VASP's r²SCAN+rVV10 gave the saddles' heights over their two ends within 0.008 eV of this program's on average (1.0% of their mean size), and 0.04 eV at worst."], "outcome": "The top is a saddle that was converged on DFT's forces, with a negative curvature along its mode. DFT relaxations from its two sides gave the structures before and after it. Those could stop at 0.05 eV/Å, so either may be a shelf and no true minimum.", "top_above_the_reactants_eV": {"covered": {"rev-vdW-DF2": 2.08, "r²SCAN+rVV10": 2.17, "optB88-vdW": 2.11, "RPBE": 2.29, "range": "0.21 eV, 10% of their mean size (0.09 eV without RPBE)"}, "clean": {"rev-vdW-DF2": 1.39, "r²SCAN+rVV10": 1.45, "optB88-vdW": 1.36, "RPBE": 1.49}}, "top_above_the_free_molecule_eV": {"covered": {"rev-vdW-DF2": 0.55, "r²SCAN+rVV10": 0.46, "optB88-vdW": 0.74, "RPBE": 1.67, "range": "1.21 eV, 142% of their mean size (0.28 eV without RPBE)", "signs": "agree"}, "clean": {"rev-vdW-DF2": -0.26, "r²SCAN+rVV10": -0.41, "optB88-vdW": -0.11, "RPBE": 0.6}}, "top_above_the_products_eV": {"covered": {"rev-vdW-DF2": 1.71, "r²SCAN+rVV10": 1.74, "optB88-vdW": 1.81, "RPBE": 1.83, "range": "0.12 eV, 7% of their mean size (0.10 eV without RPBE)"}, "clean": {"rev-vdW-DF2": 0.7, "r²SCAN+rVV10": 0.64, "optB88-vdW": 0.72, "RPBE": 0.71}}, "reaction_energy_eV": {"covered": {"rev-vdW-DF2": 0.37, "r²SCAN+rVV10": 0.43, "optB88-vdW": 0.31, "RPBE": 0.46, "range": "0.15 eV, 38% of their mean size (0.12 eV without RPBE)", "signs": "agree"}, "clean": {"rev-vdW-DF2": 0.69, "r²SCAN+rVV10": 0.81, "optB88-vdW": 0.63, "RPBE": 0.78}}, "rise_of_the_top_from_the_clean_face_eV": {"rev-vdW-DF2": 0.81, "r²SCAN+rVV10": 0.86, "optB88-vdW": 0.85, "RPBE": 1.07, "range": "0.26 eV, 29% of their mean size (0.05 eV without RPBE)", "signs": "agree"}, "entrance": "PET-MAD pressed the molecule through the layer onto the slab and lifted it off in several ways, and DFT relaxed only the highest point of the lowest one or two, with the height of its centre held and springs that keep its bonds from stretching far, which can raise it. A point whose layer then moved by over 0.8 Å is passed over, so the easiest way in may be lower. It lay 3.6 Å from the slab, and at -0.25 eV against the free molecule in rev-vdW-DF2. So no clear barrier over the gas was seen, but the potential may hide one further in. The layer moved by up to 0.5 Å in that relaxation, so a point further in may lie higher.", "rates": {"about": "By transition-state theory, at kT/h over the highest in free energy of the top and the two sides, with no tunnelling, diffusion or count of equivalent paths. Where two fragments meet, a constant is per site, and is to be multiplied by both coverages. The adsorbate's atoms vibrate harmonically on a rigid slab, with imaginary modes and those under 50 cm⁻¹ raised to that, which understates the entropy of what is loosely bound. They leave out the layer's own vibrations and the entropy of its arrangements.", "°C": [200, 300, 400], "forward": {"rev-vdW-DF2_zero_point_change_to_the_top_eV": -0.05, "rev-vdW-DF2_prefactor_over_the_top_at_300_°C_per_s": "2.5e+12", "log10_rate_constant_per_s": {"rev-vdW-DF2": [-9.3, -5.4, -2.8], "r²SCAN+rVV10": [-10.2, -6.2, -3.4], "optB88-vdW": [-9.6, -5.7, -3.0], "RPBE": [-11.5, -7.3, -4.4], "range": [2.2, 1.9, 1.6], "range_without_RPBE": [0.9, 0.8, 0.6]}}, "backward": {"rev-vdW-DF2_zero_point_change_to_the_top_eV": -0.04, "rev-vdW-DF2_prefactor_over_the_top_at_300_°C_per_s": "1.1e+12", "log10_rate_constant_per_s": {"rev-vdW-DF2": [-5.8, -2.6, -0.4], "r²SCAN+rVV10": [-6.1, -2.9, -0.6], "optB88-vdW": [-6.8, -3.5, -1.2], "RPBE": [-7.1, -3.7, -1.4], "range": [1.3, 1.1, 1.0], "range_without_RPBE": [1.0, 0.9, 0.8]}}, "from_the_gas": {"about": "Of an ideal gas that is trapped at every collision, and then either leaves or takes this step, on 15 sites a nm². It assumes a free way to where the path begins, which may be a ready hole in the layer, so the real chance may be orders of magnitude lower.", "collisions_per_site_and_s_at_10_Pa": [12000.0, 11000.0, 10000.0], "log10_chance_per_collision_if_the_way_in_is_free": {"rev-vdW-DF2": [-10.0, -8.9, -8.2], "r²SCAN+rVV10": [-9.0, -8.1, -7.5], "optB88-vdW": [-12.0, -10.6, -9.6], "RPBE": [-22.0, -18.8, -16.6], "range": [13.0, 10.7, 9.1], "range_without_RPBE": [3.0, 2.5, 2.1]}}}, "in_rev-vdW-DF2": {"apart": {"SiH3CH3*": "Si to 2 Ru and 1 Si; H to 1 Ru (×2)", "CH3*": "C to 1 Ru", "SiH3*": "Si to 2 Ru; H to 1 Ru"}, "along_the_path": {"before": {"eV_against_the_top_on_the_structures_mesh": -2.13, "parting_C1–Si5_Å": 1.89, "bonded": "Si to 2 Ru and 1 Si; H to 1 Ru (×2)"}, "top": {"eV_against_the_top_on_the_structures_mesh": 0.0, "parting_C1–Si5_Å": 2.33, "bonded": "C to 1 Si; Si to 2 Ru and 2 Si; H to 1 Ru (×2)"}, "after": {"eV_against_the_top_on_the_structures_mesh": -0.48, "parting_C1–Si5_Å": 3.06, "bonded": "C to 1 Si; Si to 2 Ru and 1 Si; H to 1 Ru (×2)"}}, "at_the_top": {"bonds_to_the_slab_Å": {"C1–Si(s)": [2.08], "Si5–Ru(s)": [2.28, 2.28], "Si5–Si(s)": [2.57, 2.73], "H6–Ru(s)": [1.66], "H8–Ru(s)": [1.66]}, "own_bonds_Å": {"C1–H2": 1.1, "C1–H3": 1.1, "C1–H4": 1.1, "C1–Si5": 2.33, "Si5–H7": 1.49}, "bader_charge_e": -0.08, "bader_charges_e": {"C1": -0.71, "H2": 0.06, "H3": 0.01, "H4": 0.01, "Si5": 1.61, "H6": -0.21, "H7": -0.63, "H8": -0.23}, "work_function_eV": {"the_layer_alone": 4.26, "with_it": 3.75}, "wavenumbers_cm-1": "177i 117 234 272 307 360 368 380 401 476 550 581 694 711 714 1206 1379 1426 1787 1807 2162 2910 2982 2992", "to_the_nearest_spectators_Å": ["H2–H(l) 1.73", "Si5–H(l) 3.13"], "structure_Å": "C1 0.00 0.00 2.54; H2 0.88 -0.58 2.87; H3 0.16 0.98 3.03; H4 -0.85 -0.53 3.01; Si5 -1.70 1.20 1.48; H6 -2.73 -0.50 1.36; H7 -2.21 1.57 2.83; H8 -0.49 2.72 1.37; Si(s) 0.24 -0.15 0.48; Si(s) -3.28 2.32 -0.43; Ru(s) -2.40 -0.14 -0.22; Ru(s) -0.65 2.28 -0.23; H(l) 2.47 -0.02 2.46; H(l) -4.69 1.80 2.21"}}, "doubts": ["Some of these results are doubtful; see the notes after them."], "notes_on_the_results": {"doubts": ["On PET-MAD 11 of 56 starts of SiH3CH3* broke up, so it may split where it reaches the slab, as most of those starts put it in a ready hole in the layer. Its state is only the lowest that stayed whole.", "On PET-MAD 20 of 40 starts of SiH3CH3* on the clean face broke up, so it may split as it lands. Its state is only the lowest that stayed whole.", "The top, with the layer, moves an atom of the slab by about 0.86 Å, so it doesn't simply lie on the face as that was cut."]}, "run_times": ["a search for a fragment's layers with the learned potential PET-MAD (124 atoms): 1,858 s on 16 vCPUs (AMD EPYC).", "anneals by molecular dynamics, and relaxations with a learned potential, and not DFT (84 atoms): 142 s on one shared H100.", "relaxations with a learned potential, and not DFT (84 atoms): 1 s on one shared H100.", "rev-vdW-DF2 relaxation of a slab in our DFT code, 5 runs (84 atoms): 76 to 119 s each on 16 vCPUs (AMD EPYC).", "rev-vdW-DF2 single point on a slab in our DFT code, with a search for lower electronic states, 4 runs (84 to 92 atoms): 29 to 311 s each on 16 vCPUs (AMD EPYC, Intel Xeon).", "a search for a fragment's poses with the learned potential PET-MAD (72 atoms): 350 s on 16 vCPUs (AMD EPYC).", "a search for a step's saddles with the learned potential PET-MAD, 2 runs (72 to 92 atoms): 1,031 to 1,217 s each on 16 vCPUs (AMD EPYC).", "a search for a fragment's poses among spectators with the learned potential PET-MAD (92 atoms): 565 s on 16 vCPUs (AMD EPYC).", "rev-vdW-DF2 search for a saddle and its ends in our DFT code, with the learned potential PET-MAD choosing the steps (92 atoms): 397 s on 16 vCPUs (AMD EPYC).", "r²SCAN+rVV10 single point on a slab in our DFT code, with a search for lower electronic states, 2 runs (84 to 92 atoms): 74 to 177 s each on 16 vCPUs (AMD EPYC, Intel Xeon).", "optB88-vdW single point on a slab in our DFT code, with a search for lower electronic states, 2 runs (84 to 92 atoms): 29 to 30 s each on 16 vCPUs (AMD EPYC).", "RPBE single point on a slab in our DFT code, with a search for lower electronic states, 2 runs (84 to 92 atoms): 23 to 39 s each on 16 vCPUs (AMD EPYC, Intel Xeon).", "rev-vdW-DF2 force constants of an adsorbate by finite differences in our DFT code, 2 runs (92 atoms): 363 to 496 s each on 16 vCPUs (Intel Xeon)."]}